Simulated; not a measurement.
{"formula": "CuMnTiS4", "space_group": "Imma", "property": "band gap", "method": {"name": "HSE06, without phonons or spin–orbit coupling", "program": "dft", "known_error": "In our tests HSE06 and r²SCAN disagreed on which magnets are half-metals, as on Co₂MnSi and Co₂FeSi, and we have no test of one spin's gap against measurement."}, "notes": ["HSE06 exaggerates a metal's splitting of the spins, and can make a half-metal of one that really has no such gap, or no moments.", "The calculation keeps the crystal's symmetry, so it could miss a gap that needs orbitals or charges to order, or atoms to pair.", "The remaining notes are on the crystal's structure and ground state.", "Without a U, r²SCAN can turn an insulating sulfide or selenide with moments into a metal, as r²SCAN did GaV₄S₈ in our tests, though most such metals had no gap in HSE06 either.", "r²SCAN can give a metal moments that are too large, or that the real one lacks, and can choose the wrong order."], "values": {"band_gap_eV": 0.0, "gap_of_one_spin_eV": 0.55}, "structure": {"cell": {"a": 7.018, "b": 7.142, "c": 9.919}, "sites": [["Cu", "4e", 0, 0.25, 0.6255], ["Mn", "4a", 0, 0, 0], ["Ti", "4c", 0.25, 0.25, 0.25], ["S", "8h", 0, 0.0115, 0.245], ["S", "8i", 0.2388, 0.25, 0.0064]], "relaxed_in": "r²SCAN", "starting_structure": "a calculated one, made by putting other elements into a structure from the Materials Project or the Crystallography Open Database and relaxing it with the learned potential PET-OMat"}, "ground_state": {"method": "r²SCAN", "program": "dft", "energy_above_hull_meV_per_atom": 3, "band_gap_eV": 0.0, "magnetic_order": "ferromagnetic"}, "notes_on_the_results": {"notes": ["The valence and conduction bands overlap, by at least 0.32 eV.", "It is a half-metal in HSE06: the minority spin has a gap of 0.55 eV, with the Fermi level about 0.3 eV above the gap's lower edge.", "In r²SCAN it isn't a half-metal."]}, "run_times": {"this_property": ["HSE06 single point with band energies, 2 runs (14 atoms, 4×4×4 k-mesh, bands at 11 k-points, spin-polarised): 70 to 87 s each on 16 vCPUs (AMD EPYC).", "PBEsol+U single point, 6 runs (14 atoms, 2×2×2 k-mesh, spin-polarised): 5 to 7 s each on 4 vCPUs, summing to 34 s.", "PBEsol+U search for the lowest filling of the orbitals (14 atoms, 2×2×2 k-mesh, spin-polarised, light settings): 5 s on 4 vCPUs (Intel Xeon 6975P-C).", "Together these used 44 vCPU-minutes."]}}